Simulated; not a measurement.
{"formula": "Np2Se5", "space_group": "P4_2/nmc", "property": "Mössbauer parameters", "of": {"nucleus": "237Np"}, "method": {"name": "r²SCAN", "program": "dft", "known_error": "In our tests its isomer shifts missed 6 measured ones by 6 mm/s on average, of a range of 92."}, "notes": ["The parameters are for atoms at rest. They are calculated with harder PAW data than usual. Velocities are for the γ ray of 59.54 keV. The coupling is eQVzz, for the ground level's tabulated quadrupole moment Q of +3886 mb (Stone, IAEA, INDC(NDS)-0833, 2021).", "The isomer shift is against NpAl₂, from the density at the nucleus by a straight line that is fitted to the measured shifts of 6 sites. So few sites, of which only one is in a metal, make the known error itself unsure. The one of Np(VI) was missed by 16 mm/s when it was left out of the fit. We haven't compared this nucleus's calculated couplings with measured ones.", "Spin–orbit coupling is left out, which can move the gradients at and beside Np. In our tests it moved some heavy elements' by next to nothing, and Bi's in Bi₂Se₃ by over half.", "The gradients are those of the magnetic state, whose order, uneven filling of the orbitals or slight distortion can give a site a gradient or an asymmetry that the structure's symmetry forbids.", "The remaining notes are on the crystal's structure and ground state.", "A partly filled 5f shell has several states in r²SCAN, and a calculation can end in one that is up to 0.1 eV per atom above the lowest, with another gap and another ranking of the magnetic orders.", "The ground state's moments on neptunium are the spins alone, without the orbital moments that spin–orbit coupling brings. The real moments on neptunium, and their order, may be quite different, or they may vanish.", "r²SCAN puts the filled 5f levels of neptunium too high and the empty ones too low, which can close a gap, and then makes its magnetic order unreliable.", "r²SCAN can give a metal moments that are too large, or that the real one lacks, and can choose the wrong order."], "caution": "The crystal's structure or ground state is in some doubt; see the notes after the results.", "values": {"sites": {"Np": {"isomer_shift_mm_per_s": 19, "quadrupole_coupling_mm_per_s": null}}}, "structure": {"origin_choice": 2, "cell": {"a": 5.489, "c": 10.925}, "sites": [["Np", "4d", 0.25, 0.25, 0.1493], ["Se", "2a", 0.75, 0.25, 0.75], ["Se", "8g", 0.25, 0.508, 0.8969]], "relaxed_in": "r²SCAN", "starting_structure": "a measured one from the Crystallography Open Database"}, "ground_state": {"method": "r²SCAN", "program": "dft", "energy_above_hull_meV_per_atom": 13, "magnetic_order": "ferromagnetic", "kind_of_order_is_decided_in_this_method": false}, "notes_on_the_results": {"notes": ["At Np the calculation gives a quadrupole coupling eQVzz of +14.06 mm/s, from Vzz = +7.19 along c and η = 0.09, with Vzz in 10²¹ V/m².", "No quadrupole coupling is given as a value, since the f shell may be partly filled, and this calculation can't be relied on for which of its orbitals are filled.", "No hyperfine field is given, since at Np it usually comes mostly from the 5f electrons' orbital moment, which needs spin–orbit coupling.", "The remaining notes are on the crystal's structure and ground state.", "The magnetic order is undecided, since the states that were compared may fill their orbitals differently."]}, "run_times": {"this_property": ["r²SCAN single point with electric field gradients, 2 runs (14 atoms, spin-polarised, 800 eV cutoff): 1.8 min (294 k-points) and 3.2 min (576 k-points) on 16 vCPUs (AMD EPYC)."]}}